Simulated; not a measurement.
{"formula": "Cr6CN", "space_group": "P-1", "property": "electric field gradients and quadrupole couplings", "method": {"name": "r²SCAN", "program": "dft", "known_error": "In our tests on 74 crystals, none a known magnet or with a U, 83 quadrupole couplings lay typically 10% from the measured ones, but small ones can be far off, and in four salts with nearly degenerate d orbitals Fe's Mössbauer splittings were mostly 1.6 to 3 times too large."}, "notes": ["The gradients are for atoms at rest. Vzz is the tensor's principal value of largest size. A coupling is the size of eQVzz/h, for the isotope's tabulated quadrupole moment Q (Stone, IAEA, INDC(NDS)-0833, 2021). A site's number counts its element's sites in the structure's order.", "The gradients are those of the magnetic state, whose order, uneven filling of the orbitals or slight distortion can give a site a gradient or an asymmetry that the structure's symmetry forbids. Where it makes a site's atoms differ, the largest is given. An NQR line leaves out the hyperfine field of that order, which would split it.", "The remaining notes are on the crystal's structure and ground state.", "A non-collinear magnetic order, of which none was calculated, may be lower.", "r²SCAN can give a metal moments that are too large, or that the real one lacks, and can choose the wrong order.", "r²SCAN puts the magnetic metals Cr, Fe and Co too low in energy beside many of their compounds, so this crystal's energy above the hull may be too high."], "caution": "Some of these results are doubtful; see the notes after them.", "values": {"sites": {"Cr1": {"Vzz_1e21_V_per_m2": 1.89, "asymmetry": 0.54, "isotope": "53Cr", "quadrupole_coupling_size_MHz": 6.87, "highest_NQR_line_MHz": 3.6}, "Cr2": {"Vzz_1e21_V_per_m2": -5.03, "asymmetry": 0.28, "isotope": "53Cr", "quadrupole_coupling_size_MHz": 18.2, "highest_NQR_line_MHz": 9.24}, "Cr3": {"Vzz_1e21_V_per_m2": -5.44, "asymmetry": 0.46, "isotope": "53Cr", "quadrupole_coupling_size_MHz": 19.7, "highest_NQR_line_MHz": 10.2}, "C": {"Vzz_1e21_V_per_m2": 0.8, "asymmetry": 0.51}, "N": {"Vzz_1e21_V_per_m2": 1.65, "asymmetry": 0.92, "Vzz_axis": "towards a neighbouring Cr", "isotope": "14N", "quadrupole_coupling_size_MHz": 0.818, "highest_NQR_line_MHz": 0.802}}}, "structure": {"cell": {"a": 4.634, "b": 4.842, "c": 5.177, "alpha": 66.2, "beta": 65.65, "gamma": 61.85}, "sites": [["Cr", "2i", 0.0397, 0.7534, 0.7403], ["Cr", "2i", 0.2826, 0.5924, 0.2113], ["Cr", "2i", 0.4011, 0.1034, 0.7175], ["C", "1a", 0, 0, 0], ["N", "1h", 0.5, 0.5, 0.5]], "relaxed_in": "r²SCAN", "starting_structure": "a calculated one from the Alexandria database"}, "ground_state": {"method": "r²SCAN", "program": "dft", "energy_above_hull_meV_per_atom": 151, "magnetic_order": "antiferromagnetic"}, "notes_on_the_results": {"notes": ["By Löwdin's projections, N's p orbital along the axis of Vzz holds 1.40 electrons, and the two across it 1.43 each on average. These counts move charge from anions to cations, so they compare only between sites with like neighbours, and to about 0.03 electron. In our tests an imbalance of under 0.2 electron followed the gradient poorly.", "At Cr1, Cr2, Cr3 and C, a coarser mesh of k-points may change the gradient by up to a quarter, or by 0.04 × 10²¹ V/m² where it is small.", "Where the asymmetry is near 1, Vzz's sign and axis say little.", "The remaining notes are on the crystal's structure and ground state.", "The crystal's relaxation began in space group R-3 with 8 atoms in the primitive cell, and didn't keep that symmetry."]}, "run_times": {"this_property": ["r²SCAN single point with electric field gradients, 2 runs (16 atoms, spin-polarised): 55 s (495 k-points) and 98 s (1,080 k-points) on 16 vCPUs (AMD EPYC).", "r²SCAN single point (16 atoms, 495 k-points, spin-polarised): 69 s on 16 vCPUs (AMD EPYC).", "Together these used 59 vCPU-minutes."]}}